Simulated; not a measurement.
{"formula": "BaBiO(BO3)", "space_group": "Pnma", "property": "shifts of the vibrations at Γ with pressure", "method": {"name": "harmonic modes at Γ, from force constants by perturbation theory in r²SCAN, in cells with 2% less and more volume, with the shape and atoms relaxed", "program": "The DFT code, with our own scripts for the modes and their slopes", "known_error": "In our tests on 14 insulators without moments, half of 62 measured slopes, all under 10 cm⁻¹ per GPa, were met within 0.4, and nine in ten within 1.1."}, "notes": ["A Grüneisen parameter is −d ln ν/d ln V, and a slope is that times the frequency over the bulk modulus, both at zero pressure and 0 K.", "Under 50 cm⁻¹ neither a Grüneisen parameter nor a slope counts as a value, since a small error in the forces can change them much.", "In our tests, two codes' Grüneisen parameters differed by up to 0.15 for lines above 170 cm⁻¹, and mostly by up to 0.4 for those from 90 to 150, and none under 90 was compared. For a line near 90 cm⁻¹ that pressure softens fast, they were −5.9 and −4.4.", "Polar modes are taken at their transverse frequencies.", "The vibrations are calculated without spin–orbit coupling, which can shift them with such heavy atoms.", "The remaining notes are on the crystal's structure and ground state.", "With spin–orbit coupling a gap in r²SCAN is usually too narrow, so it needn't be nearer the real one than the gap without."], "structure": {"cell": {"a": 8.648, "b": 5.15, "c": 9.715}, "sites": [["Ba", "4c", 0.0069, 0.25, 0.184], ["Bi", "4c", 0.1936, 0.25, 0.562], ["B", "4c", 0.2987, 0.25, 0.9429], ["O", "4c", 0.311, 0.25, 0.0853], ["O", "4c", 0.4241, 0.25, 0.5839], ["O", "8d", 0.2066, 0.5141, 0.3771]], "relaxed_in": "r²SCAN", "starting_structure": "a calculated one from the Materials Project"}, "values": {"highest_mode_slope_cm-1_per_GPa": 10.1, "highest_mode_gruneisen_parameter": 0.39, "least_gruneisen_parameter_of_modes_from_50_cm-1": -0.57, "modes": [{"frequency_cm-1": 46, "symmetry": "B2g", "allowed_in": "Raman", "gruneisen_parameter": null, "slope_cm-1_per_GPa": null, "kinetic_energy_and_motion": "Bi 72%, Ba 18%"}, {"frequency_cm-1": 49, "symmetry": "Au", "allowed_in": "neither Raman nor infrared", "gruneisen_parameter": null, "slope_cm-1_per_GPa": null, "kinetic_energy_and_motion": "Bi 80%"}, {"frequency_cm-1": 52, "symmetry": "B1g", "allowed_in": "Raman", "gruneisen_parameter": 1.4, "slope_cm-1_per_GPa": 1.5, "kinetic_energy_and_motion": "Bi 77%, Ba 18%"}, {"frequency_cm-1": 53, "symmetry": "Ag", "allowed_in": "Raman", "gruneisen_parameter": 2.0, "slope_cm-1_per_GPa": 2.1, "kinetic_energy_and_motion": "Bi 69%, Ba 15%"}, {"frequency_cm-1": 57, "symmetry": "B3g", "allowed_in": "Raman", "gruneisen_parameter": 1.6, "slope_cm-1_per_GPa": 1.8, "kinetic_energy_and_motion": "Bi 81%"}, {"frequency_cm-1": 58, "symmetry": "B1u", "allowed_in": "infrared", "gruneisen_parameter": 2.3, "slope_cm-1_per_GPa": 2.6, "kinetic_energy_and_motion": "Bi 72%, O 15%"}, {"frequency_cm-1": 66, "symmetry": "Ag", "allowed_in": "Raman", "gruneisen_parameter": 1.4, "slope_cm-1_per_GPa": 1.9, "kinetic_energy_and_motion": "Bi 63%, Ba 20%"}, {"frequency_cm-1": 67, "symmetry": "B3u", "allowed_in": "infrared", "gruneisen_parameter": 1.0, "slope_cm-1_per_GPa": 1.4, "kinetic_energy_and_motion": "Bi 79%"}, {"frequency_cm-1": 75, "symmetry": "Au", "allowed_in": "neither Raman nor infrared", "gruneisen_parameter": 2.0, "slope_cm-1_per_GPa": 3.0, "kinetic_energy_and_motion": "Ba 90%"}, {"frequency_cm-1": 84, "symmetry": "B3g", "allowed_in": "Raman", "gruneisen_parameter": 2.6, "slope_cm-1_per_GPa": 4.3, "kinetic_energy_and_motion": "Ba 92%"}, {"frequency_cm-1": 84, "symmetry": "B1g", "allowed_in": "Raman", "gruneisen_parameter": 1.8, "slope_cm-1_per_GPa": 3.0, "kinetic_energy_and_motion": "Ba 77%"}, {"frequency_cm-1": 84, "symmetry": "B2g", "allowed_in": "Raman", "gruneisen_parameter": 1.7, "slope_cm-1_per_GPa": 2.9, "kinetic_energy_and_motion": "Bi 84%"}, {"frequency_cm-1": 87, "symmetry": "B2u", "allowed_in": "infrared", "gruneisen_parameter": 2.0, "slope_cm-1_per_GPa": 3.5, "kinetic_energy_and_motion": "Ba 59%, Bi 40%"}, {"frequency_cm-1": 93, "symmetry": "B3u", "allowed_in": "infrared", "gruneisen_parameter": 2.6, "slope_cm-1_per_GPa": 4.8, "kinetic_energy_and_motion": "Ba 87%"}, {"frequency_cm-1": 96, "symmetry": "Ag", "allowed_in": "Raman", "gruneisen_parameter": 1.6, "slope_cm-1_per_GPa": 3.0, "kinetic_energy_and_motion": "Ba 82%"}, {"frequency_cm-1": 105, "symmetry": "B1u", "allowed_in": "infrared", "gruneisen_parameter": 3.0, "slope_cm-1_per_GPa": 6.2, "kinetic_energy_and_motion": "Ba 46%, O 29%, Bi 20%"}, {"frequency_cm-1": 119, "symmetry": "B2g", "allowed_in": "Raman", "gruneisen_parameter": 2.9, "slope_cm-1_per_GPa": 6.9, "kinetic_energy_and_motion": "Ba 83%"}, {"frequency_cm-1": 120, "symmetry": "B3u", "allowed_in": "infrared", "gruneisen_parameter": 2.5, "slope_cm-1_per_GPa": 5.8, "kinetic_energy_and_motion": "Ba 63%, Bi 27%"}, {"frequency_cm-1": 127, "symmetry": "Ag", "allowed_in": "Raman", "gruneisen_parameter": 2.3, "slope_cm-1_per_GPa": 5.8, "kinetic_energy_and_motion": "Ba 73%"}, {"frequency_cm-1": 130, "symmetry": "B1u", "allowed_in": "infrared", "gruneisen_parameter": 2.4, "slope_cm-1_per_GPa": 6.1, "kinetic_energy_and_motion": "Ba 73%"}, {"frequency_cm-1": 132, "symmetry": "B2u", "allowed_in": "infrared", "gruneisen_parameter": 1.4, "slope_cm-1_per_GPa": 3.7, "kinetic_energy_and_motion": "O 79%; shifts BO₃ groups"}, {"frequency_cm-1": 133, "symmetry": "B3g", "allowed_in": "Raman", "gruneisen_parameter": 1.3, "slope_cm-1_per_GPa": 3.4, "kinetic_energy_and_motion": "O 85%; shifts BO₃ groups"}, {"frequency_cm-1": 140, "symmetry": "Au", "allowed_in": "neither Raman nor infrared", "gruneisen_parameter": 1.5, "slope_cm-1_per_GPa": 4.1, "kinetic_energy_and_motion": "O 85%; shifts BO₃ groups"}, {"frequency_cm-1": 144, "symmetry": "B2g", "allowed_in": "Raman", "gruneisen_parameter": 1.2, "slope_cm-1_per_GPa": 3.4, "kinetic_energy_and_motion": "Ba 88%"}, {"frequency_cm-1": 145, "symmetry": "B1g", "allowed_in": "Raman", "gruneisen_parameter": 1.5, "slope_cm-1_per_GPa": 4.3, "kinetic_energy_and_motion": "O 84%; shifts BO₃ groups"}, {"frequency_cm-1": 151, "symmetry": "Ag", "allowed_in": "Raman", "gruneisen_parameter": 2.2, "slope_cm-1_per_GPa": 6.7, "kinetic_energy_and_motion": "O 76%"}, {"frequency_cm-1": 173, "symmetry": "B1u", "allowed_in": "infrared", "gruneisen_parameter": 1.53, "slope_cm-1_per_GPa": 5.2, "kinetic_energy_and_motion": "O 45%, Ba 33%, Bi 17%"}, {"frequency_cm-1": 178, "symmetry": "B3u", "allowed_in": "infrared", "gruneisen_parameter": 1.71, "slope_cm-1_per_GPa": 6.0, "kinetic_energy_and_motion": "O 66%, Bi 18%; shifts BO₃ groups"}, {"frequency_cm-1": 179, "symmetry": "B2g", "allowed_in": "Raman", "gruneisen_parameter": 2.12, "slope_cm-1_per_GPa": 7.5, "kinetic_energy_and_motion": "O 85%; turns BO₃ groups"}, {"frequency_cm-1": 182, "symmetry": "B2u", "allowed_in": "infrared", "gruneisen_parameter": 2.13, "slope_cm-1_per_GPa": 7.7, "kinetic_energy_and_motion": "O 99%; turns BO₃ groups"}, {"frequency_cm-1": 185, "symmetry": "B3g", "allowed_in": "Raman", "gruneisen_parameter": 1.59, "slope_cm-1_per_GPa": 5.8, "kinetic_energy_and_motion": "O 100%; turns BO₃ groups"}, {"frequency_cm-1": 189, "symmetry": "Au", "allowed_in": "neither Raman nor infrared", "gruneisen_parameter": 2.13, "slope_cm-1_per_GPa": 8.0, "kinetic_energy_and_motion": "O 99%; turns BO₃ groups"}, {"frequency_cm-1": 191, "symmetry": "B1g", "allowed_in": "Raman", "gruneisen_parameter": 1.79, "slope_cm-1_per_GPa": 6.8, "kinetic_energy_and_motion": "O 99%; turns BO₃ groups"}, {"frequency_cm-1": 201, "symmetry": "Ag", "allowed_in": "Raman", "gruneisen_parameter": 1.24, "slope_cm-1_per_GPa": 4.9, "kinetic_energy_and_motion": "O 83%"}, {"frequency_cm-1": 203, "symmetry": "B3u", "allowed_in": "infrared", "gruneisen_parameter": 1.53, "slope_cm-1_per_GPa": 6.2, "kinetic_energy_and_motion": "O 94%; turns BO₃ groups"}, {"frequency_cm-1": 207, "symmetry": "B1u", "allowed_in": "infrared", "gruneisen_parameter": 0.84, "slope_cm-1_per_GPa": 3.4, "kinetic_energy_and_motion": "O 84%"}, {"frequency_cm-1": 219, "symmetry": "B2g", "allowed_in": "Raman", "gruneisen_parameter": 1.21, "slope_cm-1_per_GPa": 5.2, "kinetic_energy_and_motion": "O 84%; shifts BO₃ groups"}, {"frequency_cm-1": 227, "symmetry": "Ag", "allowed_in": "Raman", "gruneisen_parameter": 0.54, "slope_cm-1_per_GPa": 2.4, "kinetic_energy_and_motion": "O 65%, B 18%, Bi 17%; shifts BO₃ groups"}, {"frequency_cm-1": 231, "symmetry": "B1u", "allowed_in": "infrared", "gruneisen_parameter": 0.6, "slope_cm-1_per_GPa": 2.8, "kinetic_energy_and_motion": "O 65%, Bi 18%; shifts BO₃ groups"}, {"frequency_cm-1": 250, "symmetry": "Au", "allowed_in": "neither Raman nor infrared", "gruneisen_parameter": 0.9, "slope_cm-1_per_GPa": 4.5, "kinetic_energy_and_motion": "O 98%"}, {"frequency_cm-1": 255, "symmetry": "B3u", "allowed_in": "infrared", "gruneisen_parameter": 0.78, "slope_cm-1_per_GPa": 4.0, "kinetic_energy_and_motion": "O 81%; shifts BO₃ groups"}, {"frequency_cm-1": 255, "symmetry": "B2u", "allowed_in": "infrared", "gruneisen_parameter": 0.9, "slope_cm-1_per_GPa": 4.5, "kinetic_energy_and_motion": "O 98%"}, {"frequency_cm-1": 266, "symmetry": "B2g", "allowed_in": "Raman", "gruneisen_parameter": 0.53, "slope_cm-1_per_GPa": 2.8, "kinetic_energy_and_motion": "O 68%, B 22%; shifts BO₃ groups"}, {"frequency_cm-1": 281, "symmetry": "B3g", "allowed_in": "Raman", "gruneisen_parameter": 0.73, "slope_cm-1_per_GPa": 4.1, "kinetic_energy_and_motion": "O 99%"}, {"frequency_cm-1": 281, "symmetry": "B1g", "allowed_in": "Raman", "gruneisen_parameter": 0.85, "slope_cm-1_per_GPa": 4.7, "kinetic_energy_and_motion": "O 99%"}, {"frequency_cm-1": 292, "symmetry": "Ag", "allowed_in": "Raman", "gruneisen_parameter": 0.76, "slope_cm-1_per_GPa": 4.4, "kinetic_energy_and_motion": "O 96%"}, {"frequency_cm-1": 299, "symmetry": "B2g", "allowed_in": "Raman", "gruneisen_parameter": 0.72, "slope_cm-1_per_GPa": 4.2, "kinetic_energy_and_motion": "O 93%"}, {"frequency_cm-1": 324, "symmetry": "B2u", "allowed_in": "infrared", "gruneisen_parameter": -0.57, "slope_cm-1_per_GPa": -3.7, "kinetic_energy_and_motion": "O 96%; turns BO₃ groups"}, {"frequency_cm-1": 324, "symmetry": "B3g", "allowed_in": "Raman", "gruneisen_parameter": -0.54, "slope_cm-1_per_GPa": -3.5, "kinetic_energy_and_motion": "O 95%; turns BO₃ groups"}, {"frequency_cm-1": 325, "symmetry": "B1u", "allowed_in": "infrared", "gruneisen_parameter": 0.75, "slope_cm-1_per_GPa": 4.8, "kinetic_energy_and_motion": "O 97%"}, {"frequency_cm-1": 330, "symmetry": "B3u", "allowed_in": "infrared", "gruneisen_parameter": 0.5, "slope_cm-1_per_GPa": 3.2, "kinetic_energy_and_motion": "O 80%"}, {"frequency_cm-1": 330, "symmetry": "Au", "allowed_in": "neither Raman nor infrared", "gruneisen_parameter": -0.54, "slope_cm-1_per_GPa": -3.5, "kinetic_energy_and_motion": "O 94%; turns BO₃ groups"}, {"frequency_cm-1": 332, "symmetry": "B1g", "allowed_in": "Raman", "gruneisen_parameter": -0.53, "slope_cm-1_per_GPa": -3.5, "kinetic_energy_and_motion": "O 94%; turns BO₃ groups"}, {"frequency_cm-1": 589, "symmetry": "Ag", "allowed_in": "Raman", "gruneisen_parameter": 0.02, "slope_cm-1_per_GPa": 0.2, "kinetic_energy_and_motion": "O 93%; bends BO₃ groups"}, {"frequency_cm-1": 589, "symmetry": "B3g", "allowed_in": "Raman", "gruneisen_parameter": 0.18, "slope_cm-1_per_GPa": 2.1, "kinetic_energy_and_motion": "O 90%; bends BO₃ groups"}, {"frequency_cm-1": 589, "symmetry": "B2u", "allowed_in": "infrared", "gruneisen_parameter": 0.19, "slope_cm-1_per_GPa": 2.2, "kinetic_energy_and_motion": "O 90%; bends BO₃ groups"}, {"frequency_cm-1": 590, "symmetry": "B1g", "allowed_in": "Raman", "gruneisen_parameter": 0.18, "slope_cm-1_per_GPa": 2.1, "kinetic_energy_and_motion": "O 90%; bends BO₃ groups"}, {"frequency_cm-1": 590, "symmetry": "Au", "allowed_in": "neither Raman nor infrared", "gruneisen_parameter": 0.19, "slope_cm-1_per_GPa": 2.2, "kinetic_energy_and_motion": "O 90%; bends BO₃ groups"}, {"frequency_cm-1": 594, "symmetry": "B1u", "allowed_in": "infrared", "gruneisen_parameter": 0.11, "slope_cm-1_per_GPa": 1.3, "kinetic_energy_and_motion": "O 94%; bends BO₃ groups"}, {"frequency_cm-1": 596, "symmetry": "B3u", "allowed_in": "infrared", "gruneisen_parameter": 0.17, "slope_cm-1_per_GPa": 1.9, "kinetic_energy_and_motion": "O 93%; stretches Bi–O"}, {"frequency_cm-1": 602, "symmetry": "B2g", "allowed_in": "Raman", "gruneisen_parameter": 0.02, "slope_cm-1_per_GPa": 0.3, "kinetic_energy_and_motion": "O 91%; bends BO₃ groups"}, {"frequency_cm-1": 620, "symmetry": "B1u", "allowed_in": "infrared", "gruneisen_parameter": 0.04, "slope_cm-1_per_GPa": 0.5, "kinetic_energy_and_motion": "O 92%; stretches Bi–O"}, {"frequency_cm-1": 623, "symmetry": "Ag", "allowed_in": "Raman", "gruneisen_parameter": 0.07, "slope_cm-1_per_GPa": 0.8, "kinetic_energy_and_motion": "O 92%; stretches Bi–O"}, {"frequency_cm-1": 627, "symmetry": "B3u", "allowed_in": "infrared", "gruneisen_parameter": 0.03, "slope_cm-1_per_GPa": 0.4, "kinetic_energy_and_motion": "O 94%; bends BO₃ groups"}, {"frequency_cm-1": 636, "symmetry": "B2g", "allowed_in": "Raman", "gruneisen_parameter": 0.1, "slope_cm-1_per_GPa": 1.3, "kinetic_energy_and_motion": "O 90%; stretches Bi–O"}, {"frequency_cm-1": 715, "symmetry": "B3u", "allowed_in": "infrared", "gruneisen_parameter": -0.12, "slope_cm-1_per_GPa": -1.7, "kinetic_energy_and_motion": "B 78%, O 22%; bends BO₃ groups"}, {"frequency_cm-1": 716, "symmetry": "B1u", "allowed_in": "infrared", "gruneisen_parameter": -0.11, "slope_cm-1_per_GPa": -1.5, "kinetic_energy_and_motion": "B 77%, O 23%; bends BO₃ groups"}, {"frequency_cm-1": 721, "symmetry": "Ag", "allowed_in": "Raman", "gruneisen_parameter": -0.11, "slope_cm-1_per_GPa": -1.5, "kinetic_energy_and_motion": "B 76%, O 24%; bends BO₃ groups"}, {"frequency_cm-1": 727, "symmetry": "B2g", "allowed_in": "Raman", "gruneisen_parameter": -0.07, "slope_cm-1_per_GPa": -1.0, "kinetic_energy_and_motion": "B 71%, O 29%; bends BO₃ groups"}, {"frequency_cm-1": 920, "symmetry": "B3u", "allowed_in": "infrared", "gruneisen_parameter": 0.28, "slope_cm-1_per_GPa": 5.1, "kinetic_energy_and_motion": "O 100%; stretches B–O symmetrically"}, {"frequency_cm-1": 922, "symmetry": "B2g", "allowed_in": "Raman", "gruneisen_parameter": 0.28, "slope_cm-1_per_GPa": 5.1, "kinetic_energy_and_motion": "O 99%; stretches B–O symmetrically"}, {"frequency_cm-1": 923, "symmetry": "B1u", "allowed_in": "infrared", "gruneisen_parameter": 0.29, "slope_cm-1_per_GPa": 5.2, "kinetic_energy_and_motion": "O 100%; stretches B–O symmetrically"}, {"frequency_cm-1": 925, "symmetry": "Ag", "allowed_in": "Raman", "gruneisen_parameter": 0.29, "slope_cm-1_per_GPa": 5.3, "kinetic_energy_and_motion": "O 100%; stretches B–O symmetrically"}, {"frequency_cm-1": 1224, "symmetry": "Ag", "allowed_in": "Raman", "gruneisen_parameter": 0.19, "slope_cm-1_per_GPa": 4.5, "kinetic_energy_and_motion": "B 72%, O 27%; stretches B–O antisymmetrically"}, {"frequency_cm-1": 1228, "symmetry": "B1u", "allowed_in": "infrared", "gruneisen_parameter": 0.18, "slope_cm-1_per_GPa": 4.5, "kinetic_energy_and_motion": "B 72%, O 28%; stretches B–O antisymmetrically"}, {"frequency_cm-1": 1232, "symmetry": "B2g", "allowed_in": "Raman", "gruneisen_parameter": 0.18, "slope_cm-1_per_GPa": 4.5, "kinetic_energy_and_motion": "B 71%, O 29%; stretches B–O antisymmetrically"}, {"frequency_cm-1": 1260, "symmetry": "B3u", "allowed_in": "infrared", "gruneisen_parameter": 0.2, "slope_cm-1_per_GPa": 5.0, "kinetic_energy_and_motion": "B 70%, O 30%; stretches B–O antisymmetrically"}, {"frequency_cm-1": 1297, "symmetry": "B1g", "allowed_in": "Raman", "gruneisen_parameter": 0.39, "slope_cm-1_per_GPa": 9.9, "kinetic_energy_and_motion": "B 77%, O 23%; stretches B–O antisymmetrically"}, {"frequency_cm-1": 1298, "symmetry": "Au", "allowed_in": "neither Raman nor infrared", "gruneisen_parameter": 0.39, "slope_cm-1_per_GPa": 10.1, "kinetic_energy_and_motion": "B 77%, O 23%; stretches B–O antisymmetrically"}, {"frequency_cm-1": 1300, "symmetry": "B2u", "allowed_in": "infrared", "gruneisen_parameter": 0.39, "slope_cm-1_per_GPa": 10.0, "kinetic_energy_and_motion": "B 78%, O 22%; stretches B–O antisymmetrically"}, {"frequency_cm-1": 1302, "symmetry": "B3g", "allowed_in": "Raman", "gruneisen_parameter": 0.39, "slope_cm-1_per_GPa": 10.1, "kinetic_energy_and_motion": "B 77%, O 22%; stretches B–O antisymmetrically"}], "bulk_modulus_GPa": 51, "percent_change_of_axes_for_1_percent_of_volume": {"a": 0.5, "b": 0.16, "c": 0.34}}, "ground_state": {"method": "r²SCAN", "program": "dft", "energy_above_hull_meV_per_atom": 0, "magnetic_order": "none"}, "notes_on_the_results": {"notes": ["A separate calculation of its harmonic spectrum, by frozen waves, found no imaginary mode at its own wavevectors.", "The remaining notes are on the crystal's structure and ground state.", "Without spin–orbit coupling, a wide gap in r²SCAN of an oxide of Bi is typically within about 10% of the measured edge of absorption."]}, "run_times": {"this_property": ["r²SCAN relaxation in a fixed cell, 8 runs (28 atoms, 90 k-points): from 19 s (4 steps) to 44 s (7 steps) on 16 vCPUs (AMD EPYC), summing to 4.0 min.", "r²SCAN DFPT Γ-point phonons with their ground state, 3 runs (28 atoms, 24 k-points): 53 to 60 s each on 16 vCPUs (AMD EPYC), summing to 2.8 min.", "Together these used 1.8 vCPU-hours."]}}